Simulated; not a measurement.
{"formula": "FrSnBr3", "space_group": "Pm-3m", "property": "Mössbauer parameters", "of": {"nucleus": "119Sn"}, "method": {"name": "r²SCAN+rVV10", "program": "dft", "known_error": "In our tests its isomer shifts missed 27 measured ones by 0.12 mm/s on average, and its splittings were typically a quarter off, and too large for tin(II)."}, "notes": ["The parameters are for atoms at rest. Velocities are for the γ ray of 23.87 keV.", "The isomer shift is against CaSnO₃ or SnO₂, from the density at the nucleus by a straight line that is fitted to the measured shifts of 27 sites. How well it ranks similar crystals hasn't been tested.", "The values leave out spin–orbit coupling.", "The remaining notes are on the crystal's structure and ground state.", "Nearly all the compounds of Fr from which the hull is built are copies of like elements' compounds, so a missing competing phase is likelier than usual.", "The ground state's two gaps alone don't show whether spin–orbit coupling has inverted the bands.", "With spin–orbit coupling a gap in r²SCAN+rVV10 is usually too narrow, unless the bands are inverted, so it needn't be nearer the real one than the gap without."], "caution": "The crystal's structure or ground state is in some doubt; see the notes after the results.", "structure": {"cell": {"a": 5.784}, "sites": [["Fr", "1a", 0, 0, 0], ["Sn", "1b", 0.5, 0.5, 0.5], ["Br", "3c", 0, 0.5, 0.5]], "relaxed_in": "r²SCAN+rVV10", "starting_structure": "a guess, made by putting other elements into another crystal's structure, with its cell estimated from like compounds, by learned potentials and a fit to DFT's volumes"}, "values": {"sites": {"Sn": {"isomer_shift_mm_per_s": 4.0, "quadrupole_splitting_mm_per_s": 0}}}, "ground_state": {"method": "r²SCAN+rVV10", "program": "dft", "energy_above_hull_meV_per_atom": 0, "magnetic_order": "none"}, "notes_on_the_results": {"notes": ["By Löwdin's projections, Sn's valence shell holds 1.90 s and 1.57 p electrons. These counts move charge from anions to cations, so they compare only between sites with like neighbours, and to about 0.03 electron. In a few test crystals an s electron was worth about +3.6 mm/s of shift, and a p electron −0.4.", "The remaining notes are on the crystal's structure and ground state.", "In r²SCAN+rVV10, a gap as narrow as this crystal's is often half the real one, or less."]}, "run_times": {"this_property": ["r²SCAN+rVV10 single point with electric field gradients (5 atoms, 256 k-points): 13 s on 4 vCPUs (Intel Xeon).", "r²SCAN+rVV10 single point (5 atoms, 256 k-points): 14 s on 4 vCPUs (Intel Xeon).", "Together these used 1.8 vCPU-minutes."]}}